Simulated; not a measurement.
{"formula": "LaAu2(SO4)4", "space_group": "C2/m", "property": "surface energy and band edges", "of": {"face": "(1 0 -1)", "termination": "2 O, with 2 O at 0.53 Å, 2 O at 1.04 Å and 2 S at 1.13 Å beneath it as cut"}, "method": {"name": "r²SCAN on a slab, with HSE06 for the band edges that are marked so", "program": "dft", "known_error": "Magnets with a gap are untested, and on ten faces of other crystals ionisation energies were on average 0.8 eV too low in r²SCAN and 0.4 eV off in HSE06, and up to 1.7 and 1.1 too low."}, "notes": ["The slab was started in the crystal's magnetic order, and no other was tried at the face.", "The band edges are the crystal's own, and leave out the face's states in the gap.", "The moments are sizes, for each element's outermost atoms, however deep those lie. Each is within a sphere whose radius is about 0.4 of its atom's shortest bond, so a change in that bond at the face changes the value by that alone.", "The cut breaks 4.3 La–O (2.50 Å) bonds per nm², for the two new faces together.", "The slab's atoms weren't shaken in DFT, so any distortion that orders the orbitals at the face may have been missed. In our tests with a U on six faces whose ions have a choice of orbitals, shaking lowered two surface energies, by 12 and 23%.", "The slab is bare and stoichiometric. A learned potential (PET-OMat) chose its cut and starting positions, from which r²SCAN relaxed it, with its middle held. A reconstruction may have been missed.", "The values leave out spin–orbit coupling.", "The remaining notes are on the crystal's structure and ground state.", "r²SCAN can choose the wrong magnetic order, or give one to a crystal that really has none."], "caution": "The crystal's structure or ground state is in some doubt; see the notes after the results.", "values": {"surface_energy_J_per_m2": 0.29, "ionisation_energy_eV": 7.12, "electron_affinity_eV": 6.27, "ionisation_energy_hse06_eV": 8.01, "electron_affinity_hse06_eV": 5.97, "gap_at_face_eV": 0.53, "filled_surface_states_above_valence_top_eV": 0.2, "empty_surface_states_below_conduction_bottom_eV": 0.12, "tensile_surface_stress_averaged_over_directions_N_per_m": 0.8, "outer_atoms_move_out_from_slab_middle_A": {"O": 0.25}, "moment_within_spheres_of_topmost_atoms_μB": {"Au": {"least": 0, "greatest": 0.52}}, "their_moment_within_spheres_in_the_crystal_μB": {"Au": {"least": 0, "greatest": 0.52}}}, "structure": {"cell": {"a": 9.143, "b": 9.056, "c": 8.73, "beta": 108.98}, "sites": [["La", "2a", 0, 0, 0], ["Au", "2c", 0, 0, 0.5], ["Au", "2d", 0, 0.5, 0.5], ["S", "8j", 0.1683, 0.2519, 0.736], ["O", "8j", 0.0246, 0.3502, 0.675], ["O", "8j", 0.1397, 0.1632, 0.8626], ["O", "8j", 0.1795, 0.1589, 0.6001], ["O", "8j", 0.1934, 0.1572, 0.207]], "relaxed_in": "r²SCAN", "starting_structure": "a guess, made by putting other elements into another crystal's structure, and relaxing or resizing it with learned potentials", "slab": {"atoms": 115, "thickness_A": 18.2, "surface_cell": {"a": 9.06, "b": 10.39, "gamma": 90.0}}}, "ground_state": {"method": "r²SCAN", "program": "dft", "energy_above_hull_meV_per_atom": 3, "magnetic_order": "ferromagnetic", "kind_of_order_is_decided_in_this_method": false}, "notes_on_the_results": {"notes": ["The remaining notes are on the crystal's structure and ground state.", "The magnetic order is undecided, since the lowest states are too close to rank with confidence.", "The gap depends on the order: in r²SCAN and on the same k-points, another state, with opposed spins and no net moment, has a gap that is 0.05 eV wider.", "Without a U, the gap in r²SCAN of a compound with moments on an open d shell can be several times too narrow."]}, "run_times": {"this_property": ["The learned potential PET-OMat, first guess at the structure, which DFT may not use (23 atoms): 14 s on 4 vCPUs (AMD EPYC).", "The learned potential PET-OMat, screening and relaxations of candidate slabs, 4 runs: from 2.8 min (at most 96 atoms, 1 face) to 12 min (at most 96 atoms, 12 faces) on 16 vCPUs (AMD EPYC), summing to 29 min.", "r²SCAN relaxation in a fixed cell, 9 runs (spin-polarised, cell with vacuum): from 2.1 min (92 atoms, 16 k-points, 2 steps) to 9.3 min (115 atoms, 20 k-points, 9 steps) on 16 vCPUs (AMD EPYC), summing to 40 min.", "r²SCAN single point, 12 runs (spin-polarised): from 23 s (23 atoms, 120 k-points) to 7.2 min (138 atoms, 36 k-points, cell with vacuum) on 16 vCPUs (AMD EPYC), summing to 30 min.", "r²SCAN single point with band energies, 3 runs (spin-polarised): from 13 s (23 atoms, 75 k-points, bands at 1 k-point) to 7.3 min (115 atoms, 42 k-points, bands at 14 k-points, cell with vacuum) on 16 vCPUs (AMD EPYC), summing to 11 min.", "r²SCAN single point with band energies (23 atoms, 30 k-points, bands at 1 k-point, spin-polarised): 23 s on 4 vCPUs (AMD EPYC).", "HSE06 single point with band energies (23 atoms, 30 k-points, bands at 4 k-points, spin-polarised): 50 s on 16 vCPUs (AMD EPYC).", "HSE06 single point, 2 runs (69 atoms, spin-polarised, cell with vacuum): 5.1 min (4 k-points) and 11 min (9 k-points) on 16 vCPUs (AMD EPYC).", "HSE06 single point (92 atoms, 9 k-points, spin-polarised, cell with vacuum): 9.6 min on 32 vCPUs (AMD EPYC).", "Together these used 39 vCPU-hours.", "These runs were for 3 cuts of its faces together."]}}